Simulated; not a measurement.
{"formula": "Cs3AgTe2O8", "space_group": "P-3m1", "property": "relaxed structure and formation energy", "method": {"name": "r²SCAN", "program": "dft", "known_error": "On oxides and halides in our tests, it missed measured formation enthalpies by 0.07 eV per atom and volumes by 1% on average. Its competing phases and elements may have used any of our builds. Put on one zero, their energies agreed within 0.13 meV per atom in nine of ten, but about one magnetic run in fifty ended in another state."}, "notes": ["A learned potential took the relaxation's first steps, and DFT finished it. No distortion of lower symmetry was looked for, except any that an order of spins or orbitals brings, so the crystal may be unstable against one.", "The values with spin–orbit coupling rest on a further run, with no atom moved. All the others leave it out.", "The hull is built from a list of measured and predicted phases of these elements, in the same method. Most of those were relaxed by a learned potential and then loosely by DFT, which in a few left the potential's cell as it was.", "In our tests the cohesive energies of 22 transition metals missed by 0.4 eV per atom on average, and a compound carries its elements' errors in proportion.", "A label such as Cs1 counts that element's sites, in the structure's order.", "The formation energy is relative to bcc Cs, fcc Ag, trigonal Te and O₂ molecules.", "Our list of phases has no other structure of this formula, so none was compared.", "r²SCAN puts Cu's and Ag's filled d levels too high, so such a compound's gap is typically 0.8 to 1.5 eV too narrow, and can close."], "values": {"formation_energy_eV_per_atom": -1.268, "energy_above_hull_meV_per_atom": 53, "cohesive_energy_eV_per_atom": 3.57, "band_gap_eV": 2.11, "gap_is_direct": false, "least_direct_gap_eV": 2.14, "density_g_per_cm3": 5.05, "volume_Å3_per_atom": 20.89, "magnetic_order": "none", "formation_energy_with_spin_orbit_eV_per_atom": -1.259, "band_gap_with_spin_orbit_eV": 2.06, "least_direct_gap_with_spin_orbit_eV": 2.09, "dimensions_of_bonding": 3, "is_polar": false, "nearest_neighbours_Å": {"Te–O": 1.81, "Ag–O": 2.52, "Cs–O": 2.88}, "neighbours": {"Cs1": "12 O (6 at 3.25 and 6 at 3.68 Å)", "Cs2": "10 O (1 at 2.88, 6 at 3.20 and 3 at 3.42 Å)", "Ag": "6 O at 2.52 Å [AgO₆ octahedron, angles 85 to 95°]", "Te": "4 O (1 at 1.81 and 3 at 1.84 Å) [TeO₄ tetrahedron]", "O1": "1 Te at 1.81 Å and 4 Cs (1 at 2.88 and 3 at 3.68 Å)", "O2": "1 Te at 1.84 Å, 1 Ag at 2.52 Å (Te–O–Ag 163°) and 4 Cs (2 at 3.20, 1 at 3.25 and 1 at 3.42 Å)"}, "shortest_distances_of_other_pairs_Å": {"Cs–Te": 3.62, "Cs–Ag": 3.93}, "lowest_mixture_of_other_formulas": [{"formula": "Cs2TeO4", "space_group": "Pnma", "share_of_atoms": 0.694, "formation_energy_eV_per_atom": -1.53, "structure_is_from": "the Materials Project"}, {"formula": "Ag6TeO6", "space_group": "R-3", "share_of_atoms": 0.155, "formation_energy_eV_per_atom": -0.48, "structure_is_by_analogy": true}, {"formula": "CsTe2O6", "space_group": "R-3m", "share_of_atoms": 0.143, "formation_energy_eV_per_atom": -1.29, "structure_is_from": "the Materials Project"}, {"formula": "O2", "space_group": "C2/m", "share_of_atoms": 0.008, "formation_energy_eV_per_atom": -0.028, "structure_is_from": "the Materials Project"}], "energy_above_that_mixture_meV_per_atom": 53}, "structure": {"cell": {"a": 6.376, "c": 8.307}, "sites": [["Cs", "1a", 0, 0, 0], ["Cs", "2d", "1/3", "2/3", 0.3331], ["Ag", "1b", 0, 0, 0.5], ["Te", "2d", "1/3", "2/3", 0.7685], ["O", "2d", "1/3", "2/3", 0.9867], ["O", "6i", 0.1783, 0.8217, 0.689]], "relaxed_in": "r²SCAN", "before_relaxation": {"source": "a calculated one from the Alexandria database", "space_group": "P-3m1", "cell": {"a": 6.507, "c": 8.447}, "sites": [["Cs", "1a", 0, 0, 0], ["Cs", "2d", "1/3", "2/3", 0.3257], ["Ag", "1b", 0, 0, 0.5], ["Te", "2d", "1/3", "2/3", 0.7646], ["O", "2d", "1/3", "2/3", 0.9822], ["O", "6i", 0.1787, 0.8213, 0.6869]]}}, "notes_on_the_results": {"notes": ["Through its 6 O, Ag shares corners with 6 Te. Through its 4 O, Te shares corners with 3 Ag. That count leaves out Cs.", "No moments survive from a start with parallel spins.", "The band gap is indirect, from M to Γ. The least direct gap lies at Γ."]}, "run_times": {"relaxation_and_ground_state": ["The learned potential PET-MAD, first guess at the structure, which DFT may not use (14 atoms): 11 s on 4 vCPUs (Intel Xeon).", "r²SCAN single point, 3 runs (14 atoms): from 11 s (18 k-points) to 19 s (144 k-points) on 4 vCPUs (Intel Xeon), summing to 45 s.", "r²SCAN relaxation (14 atoms, 36 k-points, 4 steps): 15 s on 4 vCPUs (Intel Xeon).", "r²SCAN single point with band energies, 2 runs (14 atoms, 36 k-points): 18 s (bands at 30 k-points) and 21 s (bands at 46 k-points) on 4 vCPUs (Intel Xeon).", "r²SCAN+SOC single point with band energies (14 atoms, 18 k-points, bands at 9 k-points): 9 s on 16 vCPUs (Intel Xeon).", "Together these used 9.7 vCPU-minutes."]}}